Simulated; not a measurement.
{"material": "amorphous Hf₃₀Al₂₉Ti₂₂Nb₁₉ oxide", "family": "amorphous high-κ oxides", "design": {"base": "Al", "second": "Hf", "second_percent": 30, "third": "Ti", "third_percent": 22, "fourth": "Nb", "fourth_percent": 19, "nitrogen": 0}, "nominal_atomic_percent": {"Al": 9.83, "Hf": 10.17, "Nb": 6.44, "O": 66.1, "Ti": 7.46}, "method": "One cell of this glass, which learned potentials quenched from the melt and DFT then relaxed. One cell's values scatter about the glass's. Springs kept the hot anions from pairing. So fast a quench leaves more disorder than a real glass has, and the composition may really crystallise or unmix. VASP then calculated the cells in r²SCAN+rVV10 at one k-point, without spin. A cell counts as relaxed if no force is over 0.15 eV/Å. A learned potential proposes how the ions follow a strain or a field, and directions in which it slides are pinned. That can leave one cell's modulus a fifth too high. The moduli are Voigt's averages, an upper bound. Neighbours are counted within 1.32 times the cation's usual distance to its three nearest anions, and their means are over the cations. The mean bond length averages each kind of bond's median. The formation energy is from the elements' crystals and molecules, whose runs had their own cutoff and k-meshes, with no correction. The electrons' responses are plain r²SCAN's. The spectrum is of independent electrons on a finer mesh, with the empty bands raised by HSE06's shift. Tauc's line is fitted where α is 30,000 to 200,000 per cm, and no gap is given where it ends well below the cells' lowest transitions. The index is at 633 nm, from ε∞ in a finite field, with that spectrum's dispersion.", "check_against_measurements": {"summary": "Against measurements on dense films and bulk glasses of oxides and oxynitrides, this method's mean error, and its root-mean-square error in a change, were: density 1% low and 5% (45 cases); Young's modulus 18% low and 21% (29 cases); index 1% high and 3% (34 cases); dielectric constant κ 3% low and 37% (76 cases); Tauc gap 13% low and 23% (31 cases, and 1 with no value). Over amorphous materials of all sorts, they were 1% high and 2% for 50 bond lengths, and 1% high and 13% for 53 coordination numbers. No formation energy or thermal conductivity was compared.", "properties": {"density": {"bar": "met", "least_change_taken_as_resolved": "12%"}, "Young's modulus": {"bar": "missed, with an error in a change of 21% (23% among films), against a bar of 11% and 64% for predicting no change", "least_change_taken_as_resolved": "26%"}, "refractive index": {"bar": "missed, with an error in a change of 4.1% among films, against a bar of 3.5% and 19% for predicting no change", "least_change_taken_as_resolved": "7%"}, "dielectric constant κ": {"bar": "missed, with an error in a change of 37% (45% among films), against a bar of 15% and 90% for predicting no change", "least_change_taken_as_resolved": "57%"}, "Tauc gap": {"bar": "missed, with an error in a change of 23%, against a bar of 9% and 39% for predicting no change", "least_change_taken_as_resolved": "26%"}, "mean bond length": {"bar": "missed, with an error in a change of 2.7% among films, against a bar of 2% and 22% for predicting no change", "least_change_taken_as_resolved": "4%"}, "mean coordination number": {"bar": "missed, with an error in a change of 13% (15% among films), against a bar of 10% and 69% for predicting no change", "least_change_taken_as_resolved": "17%"}}}, "atoms_in_the_cell": {"Al": 10, "Hf": 10, "Nb": 6, "O": 64, "Ti": 7}, "density_g_per_cm3": 5.797, "youngs_modulus_gpa": 125.467, "mean_coordination": 5.576, "mean_bond_length_angstrom": 1.968, "formation_energy_ev_per_atom": -3.3, "bulk_modulus_gpa": 100.689, "shear_modulus_gpa": 48.543, "failures": [], "structure_from_the_learned_potential": {"cubic_cell_side_angstrom": 10.442, "positions_angstrom": {"Al": [[7.758, 2.201, 9.357], [8.114, 10.117, 9.298], [7.987, 5.033, 0.051], [8.059, 7.057, 8.622], [5.343, 3.174, 0.716], [4.794, 0.555, 6.274], [10.112, 9.795, 7.006], [0.085, 2.551, 5.089], [10.012, 2.059, 0.47], [4.919, 2.906, 8.221]], "Hf": [[7.641, 2.027, 6.465], [7.516, 2.879, 2.853], [6.448, 9.86, 3.128], [5.401, 5.037, 5.789], [2.541, 4.61, 0.615], [3.745, 8.52, 0.57], [4.822, 6.095, 9.144], [0.897, 10.116, 9.767], [4.0, 8.611, 7.54], [10.144, 4.203, 8.275]], "Nb": [[3.452, 7.937, 4.112], [2.282, 1.469, 1.506], [0.413, 6.784, 5.723], [9.672, 7.541, 1.786], [9.464, 10.108, 4.21], [2.24, 1.563, 7.288]], "O": [[10.237, 8.899, 3.01], [6.941, 3.958, 1.149], [7.346, 0.785, 8.217], [0.289, 1.028, 4.238], [2.834, 6.628, 0.114], [0.767, 2.732, 6.718], [8.134, 6.496, 1.081], [9.482, 6.553, 4.492], [8.791, 2.928, 4.982], [0.622, 1.697, 9.411], [8.6, 4.636, 3.223], [4.493, 4.608, 10.416], [3.053, 1.501, 3.146], [3.221, 1.42, 5.727], [5.188, 6.948, 1.008], [0.504, 7.364, 7.614], [4.933, 8.187, 9.301], [5.602, 2.075, 6.802], [1.682, 6.937, 4.186], [4.097, 6.163, 4.511], [6.892, 6.237, 4.917], [7.714, 9.131, 4.655], [1.064, 3.188, 1.182], [3.058, 8.804, 5.686], [2.326, 8.696, 9.266], [9.686, 5.181, 6.523], [5.454, 0.765, 4.545], [3.819, 0.16, 7.767], [6.124, 3.506, 4.24], [0.175, 5.867, 1.757], [1.333, 4.946, 9.302], [8.644, 2.853, 7.907], [7.188, 4.24, 6.391], [3.207, 2.61, 8.448], [5.659, 9.438, 6.556], [9.197, 5.804, 9.124], [0.056, 8.316, 0.367], [5.367, 6.953, 6.869], [7.985, 0.818, 3.328], [5.592, 2.106, 2.229], [3.513, 2.693, 0.751], [8.045, 7.732, 7.027], [9.656, 9.619, 8.675], [9.026, 3.537, 10.114], [3.01, 8.633, 2.445], [9.047, 0.503, 6.143], [6.019, 2.605, 9.581], [5.583, 9.441, 1.294], [1.703, 5.377, 6.022], [0.522, 0.62, 1.201], [7.834, 8.627, 2.091], [5.318, 8.456, 4.052], [2.671, 4.895, 2.534], [1.238, 10.405, 7.569], [3.791, 3.763, 4.963], [8.486, 1.003, 0.027], [3.131, 6.676, 7.931], [10.386, 8.854, 5.56], [4.876, 4.578, 7.72], [2.879, 0.047, 0.425], [6.81, 5.964, 9.379], [0.812, 3.815, 4.068], [7.594, 8.482, 9.651], [9.383, 2.644, 2.076]], "Ti": [[6.688, 7.873, 0.778], [8.362, 5.047, 5.117], [10.33, 4.188, 2.542], [4.623, 2.308, 3.951], [1.683, 6.856, 8.929], [6.72, 7.987, 5.834], [2.528, 5.023, 4.378]]}}, "structure_relaxed_by_dft": {"cubic_cell_side_angstrom": 10.439, "positions_angstrom": {"Al": [[7.764, 2.207, 9.336], [8.096, 10.112, 9.282], [8.002, 5.033, 0.043], [8.072, 7.051, 8.622], [5.356, 3.183, 0.719], [4.78, 0.553, 6.282], [10.11, 9.795, 7.001], [0.078, 2.549, 5.083], [10.013, 2.062, 0.462], [4.908, 2.898, 8.226]], "Hf": [[7.626, 2.04, 6.448], [7.524, 2.878, 2.855], [6.435, 9.851, 3.145], [5.401, 5.018, 5.785], [2.548, 4.609, 0.607], [3.741, 8.509, 0.574], [4.834, 6.089, 9.124], [0.896, 10.102, 9.765], [3.991, 8.615, 7.551], [10.156, 4.186, 8.266]], "Nb": [[3.449, 7.926, 4.126], [2.288, 1.469, 1.495], [0.411, 6.785, 5.733], [9.662, 7.551, 1.784], [9.455, 10.109, 4.203], [2.227, 1.564, 7.309]], "O": [[10.241, 8.89, 3.004], [6.962, 3.96, 1.145], [7.344, 0.794, 8.193], [0.29, 1.032, 4.224], [2.827, 6.624, 0.118], [0.759, 2.735, 6.71], [8.119, 6.504, 1.072], [9.485, 6.559, 4.486], [8.785, 2.929, 4.967], [0.636, 1.709, 9.394], [8.603, 4.641, 3.223], [4.509, 4.622, 10.429], [3.067, 1.507, 3.137], [3.209, 1.421, 5.743], [5.191, 6.945, 1.015], [0.519, 7.382, 7.613], [4.935, 8.176, 9.306], [5.585, 2.084, 6.796], [1.677, 6.924, 4.188], [4.089, 6.154, 4.531], [6.882, 6.239, 4.914], [7.708, 9.136, 4.665], [1.07, 3.183, 1.176], [3.043, 8.794, 5.701], [2.331, 8.686, 9.275], [9.682, 5.189, 6.521], [5.444, 0.749, 4.553], [3.818, 0.168, 7.782], [6.14, 3.478, 4.275], [0.164, 5.868, 1.732], [1.348, 4.933, 9.297], [8.644, 2.864, 7.888], [7.195, 4.247, 6.396], [3.2, 2.613, 8.465], [5.641, 9.431, 6.556], [9.22, 5.806, 9.127], [0.048, 8.327, 0.36], [5.369, 6.945, 6.874], [7.974, 0.817, 3.321], [5.595, 2.131, 2.242], [3.523, 2.692, 0.75], [8.044, 7.724, 7.024], [9.644, 9.625, 8.668], [9.04, 3.535, 10.098], [3.012, 8.602, 2.448], [9.06, 0.517, 6.13], [6.023, 2.608, 9.576], [5.57, 9.441, 1.31], [1.702, 5.371, 6.037], [0.517, 0.622, 1.185], [7.831, 8.632, 2.106], [5.316, 8.438, 4.068], [2.642, 4.893, 2.537], [1.245, 10.383, 7.576], [3.79, 3.759, 4.954], [8.491, 1.003, 0.006], [3.135, 6.674, 7.931], [10.38, 8.853, 5.553], [4.866, 4.567, 7.712], [2.88, 0.039, 0.423], [6.823, 5.939, 9.346], [0.801, 3.822, 4.07], [7.589, 8.475, 9.647], [9.379, 2.656, 2.062]], "Ti": [[6.676, 7.879, 0.786], [8.362, 5.063, 5.107], [10.335, 4.2, 2.53], [4.615, 2.309, 3.972], [1.685, 6.844, 8.93], [6.705, 7.976, 5.838], [2.507, 5.017, 4.387]]}}, "run_times": ["melt and quench on the learned potential PET-MAD-S 1.6 (with VASP's single points, to correct its pressure), 6 runs (97 to 100 atoms): 6,225 to 8,397 s each on 4 vCPUs (AMD EPYC).", "r²SCAN+rVV10 relaxation in VASP, 6 runs (97 to 100 atoms): 377 to 2,276 s each on 16 vCPUs (AMD EPYC, Intel Xeon).", "r²SCAN response to a field in VASP, 4 runs (97 to 100 atoms): 2,141 to 3,053 s each on 16 vCPUs (AMD EPYC).", "r²SCAN+rVV10 force constants in VASP, 4 runs (97 to 100 atoms): 522 to 915 s each on 16 vCPUs (AMD EPYC).", "r²SCAN+rVV10 elastic constants in VASP, 6 runs (97 to 100 atoms): 902 to 2,599 s each on 16 vCPUs (AMD EPYC).", "HSE06 levels in VASP, 4 runs (97 to 100 atoms): 197 to 419 s each on 16 vCPUs (AMD EPYC, Intel Xeon).", "r²SCAN optical spectrum in VASP, 4 runs (97 to 100 atoms): 750 to 1,183 s each on 16 vCPUs (AMD EPYC)."]}